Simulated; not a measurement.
{"formula": "LaAs2", "space_group": "Cc", "property": "point defect", "of": {"defect": "As vacancy", "site": ["As", "4a", 0.2029, 0.3772, 0.0967]}, "method": {"name": "DD-RSH-CAM supercell at one k-point, with the atoms held where r²SCAN left them after a search in PBEsol, and corrected for its size", "program": "VASP 6.6.1, with our DFT code for the band gap and the permittivities, and pydefect 0.10.1 for the correction"}, "caution": "Some of these results are doubtful; see the notes after them.", "structure": {"cell": {"a": 12.981, "b": 14.556, "c": 9.155, "beta": 134.81}, "sites": [["La", "4a", 0, 0.0405, 0], ["La", "4a", 0.1048, 0.4584, 0.304], ["La", "4a", 0.1833, 0.2218, 0.6023], ["La", "4a", 0.3898, 0.1973, 0.2067], ["As", "4a", 0.0803, 0.1286, 0.7864], ["As", "4a", 0.2029, 0.3772, 0.0967], ["As", "4a", 0.2926, 0.1274, 0.4276], ["As", "4a", 0.3136, 0.0256, 0.6752], ["As", "4a", 0.3201, 0.3735, 0.9687], ["As", "4a", 0.3947, 0.3725, 0.6937], ["As", "4a", 0.479, 0.1188, 0.9879], ["As", "4a", 0.4858, 0.2477, 0.6289]], "relaxed_in": "r²SCAN", "starting_structure": "a measured one from the Crystallography Open Database"}, "values": {"host_band_gap_eV": 0.87}, "ground_state": {"method": "r²SCAN", "program": "our DFT code", "energy_above_hull_meV_per_atom": 0, "magnetic_order": "none"}, "notes_on_the_results": {"notes": ["Charges from +3 to −1 were calculated, in a supercell of 48 atoms whose images lie 9.8 Å apart. There, at one mean-value k-point, away from Γ, VASP relaxed ten defect structures with PBEsol, and then, with r²SCAN, the best at each charge that the defect held. A relaxation stops, often at its first step in the second functional, once it is predicted to gain under 4 meV more in the first or 8 meV in the second, and that gain is counted. One that runs out of steps may have up to 50 meV left. The size correction (after Kumagai and Oba) uses a static permittivity of 25 to 26 by axis. Of three sites it is on the one that is lowest at a charge of +1, by 0.36 and 0.54 eV in PBEsol. Its other charges were started only there, and on another site its levels may differ. Of the eight sites that As has, only three were calculated.", "VASP then ran DD-RSH-CAM on two of the defect's structures and on the perfect cell, with the atoms held. Those are the states that were stable in r²SCAN or might become so, and the hybrid hasn't tested any other charge. The valence-band top is the perfect cell's highest level, moved by r²SCAN's step from its k-point to the true top, and the gap of 0.9 eV is DD-RSH-CAM's by our DFT code. DD-RSH-CAM's share of exact exchange falls from 100% at short range to 6% at long range, which is the inverse of the crystal's electronic permittivity, and is half way between at 0.4 Å.", "As the Fermi level rises through the gap, the defect's charge seems to go from +3 to +1, then 0. (+3/+1) isn't settled: at a charge of +2, not every starting structure settled in the search for a distortion that traps its electron. Whatever that state's energy, the charges +3 and +1 cross 0.05 eV above the valence-band top and 0.82 eV below the conduction-band bottom. The charge of +1 may not be stable at all, since the state at a charge of +2 may lie lower. (+1/0) isn't settled: at a charge of 0, its electron might trap itself in so polar a crystal, and no distortion that would trap it was calculated. It isn't known whether the defect can turn negative.", "Counting from the valence-band top, the study from r²SCAN's energies, in HSE06's gap of 1.1 eV, has (+3/+1) unsettled at 0.04 eV; (+1/0) not settled.", "At a charge of +1, its nearest As (at first 2.49 Å away) moves about 0.6 Å inwards. At a charge of +3, its nearest As (at first 2.49 Å away) moves about 0.55 Å outwards, and two As have formed a bond of 2.58 Å.", "Much of the conduction-band bottom lies on La, whose 4f levels r²SCAN misplaces, so the defect's levels are less sure than usual. Not every starting structure settled in the search for a distortion that traps an electron at a charge of +3, so a lower state at a charge of +2 may have been missed.", "Another form of this crystal is 1 meV per atom lower, so this one may be unstable to a distortion that this supercell can't hold.", "The remaining notes are on the crystal's structure and ground state.", "At its size, the gap in r²SCAN is typically 20 to 40% too narrow, by our tests, and can be under half the real one."], "on_the_method": {"known_error": "This sort of defect wasn't checked systematically, but donors' levels deeper than 0.1 eV were 0.4 eV from measured ones on average, and anion vacancies' 0.2 eV."}}, "run_times": {"this_property": ["Our DFT code, r²SCAN DFPT permittivity and Born charges with their ground state (24 atoms, 48 k-points, further k-points of its own for the field's response): 5.9 min on 16 vCPUs (Intel Xeon).", "Our DFT code, RPA@r²SCAN dielectric matrix at one q-point with its ground state (24 atoms, 1 k-point, 2,560 empty bands, 100 eV screening cutoff): 1.7 min on 16 vCPUs (Intel Xeon).", "Our DFT code, DD-RSH-CAM single point (24 atoms, 3×3×3 k-mesh): 7.4 min on 32 vCPUs (Intel Xeon).", "Our DFT code, DD-RSH-CAM's screened stand-in single point with band energies (24 atoms, 3×3×3 k-mesh, bands at 3 k-points): 7.3 min on 32 vCPUs (Intel Xeon).", "Our DFT code, r²SCAN single point (24 atoms, 16 k-points): 32 s on 4 vCPUs (Intel Xeon).", "Our DFT code, HSE06 single point with band energies (24 atoms, 3×3×3 k-mesh, bands at 3 k-points): 11 min on 32 vCPUs (Intel Xeon).", "Our DFT code, r²SCAN single point with band energies (24 atoms, 36 k-points, bands at 4 k-points): 29 s on 16 vCPUs (Intel Xeon).", "Our DFT code, r²SCAN DFPT Γ-point phonons, permittivity and Born charges with their ground state (24 atoms, 48 k-points, further k-points of its own for the field's response): 14 min on 16 vCPUs (Intel Xeon).", "pydefect, finite-size charge corrections, 13 runs: 1 to 3 s each on 4 vCPUs, summing to 30 s.", "Its runs, timed or not, include those on the perfect crystal, and the semilocal search for the defect's structures."]}}